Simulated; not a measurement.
{"material": "amorphous SiO₂/largely crystalline HfO₂ with an oxide layer of 75% Dy and 25% Na", "family": "dipole layers between amorphous silica and largely crystalline hafnia", "design": {"dopant": "Na", "codopant": "Dy", "share": 75}, "added_cations_1e14_per_cm2": {"Dy": 5.44, "Na": 1.81}, "method": "Learned potentials made this structure. NEP89 quenched the two films, and PET-MAD relaxed them, and then, with every mass set to 25 u, melted the middle of the stack at 5000 K, held it at 3200 K for 4.5 ps, cooled it to 1400 K in 9 ps and then to 100 K, and relaxed it. r²SCAN in our DFT code at 500 eV (PAW, Γ point, dipole correction) then relaxed it for up to 12 steps, towards 0.12 eV/Å. Atoms tagged 0 stayed where the potentials put them, and those tagged 2 moved as one body. The undoped stacks' and crystalline oxides' values were calculated beforehand in our DFT code, with the same PAW files. A threshold shift is the vacuum step of a blank, which is the same stack with a layer of HfO₂, less this stack's. The learned potential is poor for open 4f shells, so it melted Y in place of Dy, and only the DFT relaxation tells the two apart. There Dy is trivalent, with its 4f electrons held in the core, so their levels are left out of the gap.", "check_against_measurements": "This method missed its check: for six elements, differences between mean shifts were 0.32 V off, where 0.25 was allowed and predicting no change gives 0.44. That supports a large change's direction, and not its size. The other quantities are unchecked. Measured with Dy alone, in other stacks: about −0.25 V from a 1 nm cap, of which an unknown share reached the interface (Van Elshocht et al., Journal of Vacuum Science and Technology B 27, 209, 2009). No measured shift was compared for Na.", "limits": "There is no silicon channel, gate metal or fixed charge, and the layer was put at the interface by hand. The potentials have no explicit long-range electrostatics. PET-MAD's energies favour large dipoles more than r²SCAN's do, so it probably exaggerates differences between layers. The slab's free faces can set its gap. The melt's height is fixed by an assumed volume for each oxide, which the added thickness mostly repeats.", "note": "This is one small glass. Its step scatters from glass to glass by 0.6 to 1.2 V, depending on the layer, so only the mean of many is a prediction. A state's shares are as our DFT code divides it among the atoms, and another division would give other shares.", "caution": "Some of these results are doubtful; see the notes after them.", "zero_of_the_shifts": "The blank only adds HfO₂ to HfO₂, which should shift nothing, yet its vacuum step lies 0.26 ± 0.05 V from that of the stack with no layer, for an unknown cause. So the zero of these shifts is unsure by about that much, and those from the blank were mostly more negative than the measured ones.", "threshold_shift_of_all_cells_V": {"mean": -0.84, "standard_error": 0.089, "cells": 127, "mean_from_the_stack_with_no_layer": -0.579}, "r2SCAN": {"vacuum_step_hafnia_less_silica_eV": 0.51, "slab_gap_eV": 3.225, "highest_filled_state_shares": {"O": 0.94, "Si": 0.0, "Hf": 0.05, "Dy": 0.0, "Na": 0.0}, "lowest_empty_state_shares": {"O": 0.68, "Si": 0.25, "Hf": 0.01, "Dy": 0.03, "Na": 0.03}, "threshold_shift_V": -1.879, "largest_force_left_eV_per_angstrom": 0.11, "dopants": {"Dy": {"effective_coordination_number": 5.36, "oxygen_bond_angstrom": 2.272, "share_of_its_oxygens_on_Si": 0.53, "share_of_its_oxygens_on_Hf": 0.6}, "Na": {"effective_coordination_number": 3.8, "oxygen_bond_angstrom": 2.403, "share_of_its_oxygens_on_Si": 0.62, "share_of_its_oxygens_on_Hf": 0.38}}, "Si_O_Si_bridges": 41, "oxygens_on_one_Si": 14, "O_O_bonds": 0}, "structure_from_the_learned_potentials": {"cell_angstrom": [10.5, 10.5, 29.0], "elements": "O O Si O O O O Si Si O O Si O O O Si O O Si Si Si O O Si O O O Si O O Si Si O O O O O Si Si O O O Si Si O O Si O O Si O O O O O O O O O Si O Si Si O O O O Si Si O O Si Hf O O O Hf Hf O O O Hf O Hf O Hf Hf O O Hf Hf O O O O Hf O O O O Hf Hf O Hf Hf O O O O O O O O O Hf Hf Hf Hf O O O O O Hf O O Hf O O O O Hf O O O Hf Hf O O O Hf O O O O Dy Dy Na Dy O O O Dy O O O Dy Na O O Dy O", "tags": "100010111010110001101101111100110011101101010001000101011110010100001000112212121111212222222122211212122112112211121222122111111112122211221221111111111111111111", "positions_angstrom": [[8.038, 2.453, 12.86], [0.514, 7.755, 8.051], [7.578, 5.099, 6.089], [5.448, 2.96, 7.444], [3.18, 9.373, 15.663], [6.96, 9.418, 5.872], [9.215, 6.625, 12.327], [7.147, 1.532, 11.965], [3.41, 0.045, 9.51], [1.35, 4.02, 5.505], [2.488, 9.425, 13.064], [0.034, 3.964, 6.489], [2.568, 0.352, 10.879], [5.037, 9.727, 13.98], [3.249, 5.728, 5.735], [6.077, 6.374, 8.343], [7.47, 6.648, 5.516], [10.078, 6.053, 9.972], [1.618, 9.827, 11.749], [3.808, 7.034, 6.499], [4.849, 3.481, 11.463], [5.634, 2.074, 11.726], [5.039, 7.69, 5.67], [8.081, 4.104, 16.132], [1.391, 6.018, 11.908], [8.164, 9.353, 9.999], [7.772, 1.414, 10.448], [4.991, 7.937, 10.597], [6.71, 7.757, 7.776], [0.316, 5.029, 7.681], [7.947, 0.266, 9.301], [3.435, 10.059, 14.238], [4.504, 6.445, 7.873], [2.979, 3.756, 7.576], [0.113, 10.316, 11.945], [4.536, 9.342, 9.858], [10.065, 4.065, 11.894], [4.164, 3.02, 8.4], [10.23, 5.598, 11.58], [8.406, 2.534, 15.934], [4.05, 3.232, 5.252], [2.059, 6.261, 9.362], [5.555, 2.891, 5.837], [2.962, 2.697, 13.719], [9.461, 0.794, 8.683], [3.743, 1.508, 8.809], [9.966, 0.881, 7.154], [8.163, 9.382, 16.316], [0.534, 10.145, 6.841], [2.902, 4.169, 5.985], [2.411, 9.718, 8.58], [5.908, 6.752, 9.919], [6.595, 4.036, 5.325], [5.489, 4.756, 12.249], [0.008, 2.388, 6.877], [8.428, 4.534, 17.671], [5.83, 8.342, 11.878], [3.685, 7.112, 11.243], [1.41, 8.42, 10.891], [0.559, 6.25, 8.692], [9.084, 4.483, 5.924], [6.309, 9.187, 13.173], [1.488, 8.949, 7.495], [4.574, 3.725, 9.845], [8.576, 0.774, 6.344], [6.12, 1.372, 5.662], [6.996, 5.216, 7.625], [7.029, 0.372, 6.598], [2.128, 6.979, 10.806], [2.605, 8.134, 6.609], [6.599, 0.377, 8.223], [6.583, 7.89, 6.152], [4.259, 0.478, 19.673], [0.172, 0.658, 17.725], [6.488, 5.679, 23.74], [1.569, 0.431, 21.933], [6.902, 5.778, 18.524], [2.68, 9.178, 22.215], [6.55, 4.562, 15.693], [9.346, 3.93, 21.735], [5.761, 7.369, 17.74], [4.464, 3.805, 19.682], [8.131, 9.128, 20.027], [1.642, 2.148, 18.476], [4.046, 2.181, 23.704], [3.939, 7.434, 15.945], [0.094, 0.428, 23.321], [4.099, 0.432, 21.74], [9.295, 2.181, 23.695], [2.683, 2.181, 22.224], [7.93, 5.678, 22.212], [9.293, 5.684, 23.691], [6.49, 9.174, 23.74], [0.246, 2.129, 19.899], [1.237, 2.179, 23.748], [5.345, 0.426, 23.324], [4.097, 3.928, 21.74], [1.518, 3.289, 13.951], [0.18, 5.645, 19.794], [6.816, 3.927, 21.933], [7.214, 9.082, 18.169], [5.343, 7.426, 23.318], [0.557, 3.773, 17.96], [5.344, 3.927, 23.325], [7.932, 2.178, 22.217], [3.744, 5.566, 16.741], [5.438, 9.404, 19.196], [1.566, 3.929, 21.934], [3.006, 5.702, 19.938], [5.834, 4.067, 18.124], [9.344, 7.428, 21.728], [6.816, 0.428, 21.93], [3.992, 3.614, 14.603], [2.957, 0.584, 18.131], [9.118, 0.633, 16.36], [0.091, 3.929, 23.323], [9.73, 7.444, 19.594], [2.68, 5.681, 22.218], [1.236, 5.682, 23.742], [9.348, 0.433, 21.733], [2.479, 6.784, 14.85], [4.094, 7.426, 21.734], [6.489, 2.175, 23.744], [4.664, 3.961, 16.497], [7.994, 0.492, 18.215], [2.872, 2.266, 20.142], [9.395, 0.548, 19.661], [10.125, 0.895, 14.742], [5.39, 2.059, 19.734], [3.124, 7.655, 17.902], [3.311, 3.37, 17.922], [0.091, 7.428, 23.315], [2.999, 9.132, 20.098], [1.563, 7.429, 21.923], [4.046, 9.177, 23.69], [7.93, 9.178, 22.21], [9.573, 3.909, 19.562], [0.435, 7.429, 17.857], [6.814, 7.428, 21.922], [1.238, 9.176, 23.74], [4.312, 7.493, 19.535], [9.295, 9.18, 23.685], [4.044, 5.682, 23.695], [8.299, 2.309, 20.125], [3.244, 1.16, 14.105], [3.392, 5.604, 13.406], [1.654, 9.277, 18.176], [10.073, 2.113, 10.697], [9.851, 2.918, 13.979], [3.377, 3.219, 12.18], [8.283, 7.341, 18.152], [5.482, 5.8, 19.923], [1.732, 5.669, 18.159], [0.13, 9.298, 19.723], [5.103, 6.651, 14.419], [8.168, 5.568, 20.083], [8.969, 8.832, 11.906], [9.399, 7.384, 16.094], [8.868, 4.912, 14.927], [7.471, 8.191, 13.695], [7.005, 5.84, 13.674], [7.167, 10.465, 12.56]]}, "structure_after_r2SCAN": {"cell_angstrom": [10.5, 10.5, 29.0], "elements": "O O Si O O O O Si Si O O Si O O O Si O O Si Si Si O O Si O O O Si O O Si Si O O O O O Si Si O O O Si Si O O Si O O Si O O O O O O O O O Si O Si Si O O O O Si Si O O Si Hf O O O Hf Hf O O O Hf O Hf O Hf Hf O O Hf Hf O O O O Hf O O O O Hf Hf O Hf Hf O O O O O O O O O Hf Hf Hf Hf O O O O O Hf O O Hf O O O O Hf O O O Hf Hf O O O Hf O O O O Dy Dy Na Dy O O O Dy O O O Dy Na O O Dy O", "tags": "100010111010110001101101111100110011101101010001000101011110010100001000112212121111212222222122211212122112112211121222122111111112122211221221111111111111111111", "positions_angstrom": [[7.985, 2.566, 12.788], [0.514, 7.755, 8.051], [7.578, 5.099, 6.089], [5.448, 2.96, 7.444], [3.062, 9.813, 15.702], [6.96, 9.418, 5.872], [9.158, 6.783, 12.235], [7.064, 1.635, 11.935], [3.407, 0.059, 9.506], [1.35, 4.02, 5.505], [2.354, 9.729, 13.084], [0.034, 3.964, 6.489], [2.558, 0.439, 10.831], [4.922, 9.642, 14.068], [3.249, 5.728, 5.735], [6.077, 6.374, 8.343], [7.47, 6.648, 5.516], [10.04, 6.09, 9.924], [1.561, 9.977, 11.705], [3.808, 7.034, 6.499], [4.838, 3.638, 11.404], [5.576, 2.208, 11.655], [5.039, 7.69, 5.67], [8.104, 4.429, 15.989], [1.319, 6.136, 11.902], [8.118, 9.38, 10.012], [7.728, 1.444, 10.433], [4.996, 7.972, 10.6], [6.71, 7.757, 7.776], [0.316, 5.029, 7.681], [7.937, 0.289, 9.308], [3.36, 10.309, 14.216], [4.504, 6.445, 7.873], [2.979, 3.756, 7.576], [0.048, 10.467, 11.786], [4.542, 9.372, 9.856], [9.988, 4.199, 11.84], [4.164, 3.02, 8.4], [10.187, 5.732, 11.545], [8.56, 2.886, 15.846], [4.05, 3.232, 5.252], [2.044, 6.311, 9.386], [5.555, 2.891, 5.837], [2.978, 2.901, 13.618], [9.461, 0.794, 8.683], [3.743, 1.508, 8.809], [9.966, 0.881, 7.154], [8.066, 9.803, 16.131], [0.534, 10.145, 6.841], [2.902, 4.169, 5.985], [2.411, 9.718, 8.58], [5.903, 6.784, 9.912], [6.595, 4.036, 5.325], [5.529, 4.903, 12.139], [0.008, 2.388, 6.877], [8.389, 4.988, 17.488], [5.819, 8.377, 11.894], [3.669, 7.176, 11.238], [1.43, 8.527, 10.906], [0.559, 6.25, 8.692], [9.084, 4.483, 5.924], [6.244, 9.252, 13.2], [1.488, 8.949, 7.495], [4.579, 3.812, 9.774], [8.576, 0.774, 6.344], [6.12, 1.372, 5.662], [6.996, 5.216, 7.625], [7.029, 0.372, 6.598], [2.098, 7.068, 10.82], [2.605, 8.134, 6.609], [6.599, 0.377, 8.223], [6.583, 7.89, 6.152], [4.286, 0.99, 19.492], [0.235, 1.12, 17.518], [6.518, 6.199, 23.56], [1.598, 0.951, 21.754], [6.932, 6.294, 18.371], [2.71, 9.698, 22.036], [6.566, 4.675, 15.459], [9.375, 4.449, 21.556], [5.792, 7.82, 17.434], [4.466, 4.315, 19.523], [8.168, 9.651, 19.861], [1.652, 2.638, 18.301], [4.075, 2.701, 23.524], [4.08, 7.894, 15.798], [0.123, 0.948, 23.141], [4.128, 0.952, 21.56], [9.324, 2.7, 23.515], [2.712, 2.701, 22.045], [7.959, 6.198, 22.032], [9.322, 6.204, 23.511], [6.519, 9.694, 23.56], [0.288, 2.61, 19.732], [1.266, 2.699, 23.568], [5.374, 0.945, 23.145], [4.126, 4.448, 21.561], [1.482, 3.291, 13.895], [0.225, 6.154, 19.603], [6.845, 4.446, 21.753], [7.217, 9.572, 18.01], [5.373, 7.946, 23.138], [0.548, 4.254, 17.783], [5.373, 4.447, 23.146], [7.961, 2.698, 22.038], [3.656, 5.986, 16.346], [5.436, 9.881, 18.979], [1.596, 4.449, 21.755], [3.042, 6.199, 19.753], [5.78, 4.664, 17.947], [9.373, 7.948, 21.549], [6.846, 0.947, 21.751], [3.944, 3.874, 14.503], [3.008, 1.112, 17.943], [9.156, 0.967, 16.198], [0.121, 4.449, 23.144], [9.787, 7.958, 19.419], [2.709, 6.2, 22.038], [1.265, 6.201, 23.562], [9.377, 0.952, 21.553], [2.683, 7.413, 14.509], [4.124, 7.946, 21.554], [6.518, 2.695, 23.564], [4.645, 4.391, 16.347], [8.041, 0.948, 18.031], [2.906, 2.774, 19.963], [9.441, 1.03, 19.488], [10.03, 1.085, 14.494], [5.411, 2.574, 19.486], [3.177, 8.052, 17.71], [3.284, 3.914, 17.772], [0.12, 7.948, 23.136], [3.021, 9.633, 19.89], [1.592, 7.949, 21.744], [4.076, 9.696, 23.511], [7.959, 9.697, 22.03], [9.597, 4.401, 19.404], [0.458, 7.914, 17.647], [6.843, 7.948, 21.743], [1.267, 9.695, 23.56], [4.308, 7.985, 19.386], [9.325, 9.699, 23.506], [4.074, 6.201, 23.516], [8.334, 2.815, 19.923], [3.469, 1.391, 13.939], [3.54, 5.896, 13.404], [1.742, 9.749, 17.929], [9.987, 2.148, 10.764], [9.814, 3.148, 13.87], [3.352, 3.446, 12.087], [8.301, 7.846, 18.02], [5.538, 6.372, 19.776], [1.747, 6.145, 17.973], [0.186, 9.798, 19.505], [5.265, 6.838, 14.332], [8.212, 6.051, 19.906], [8.922, 8.987, 11.944], [9.328, 7.798, 15.951], [8.883, 5.214, 14.771], [7.501, 8.364, 13.686], [7.075, 5.98, 13.52], [6.977, 10.589, 12.554]]}, "notes_on_the_results": {"known_limit": "Where our DFT code holds a lanthanide's 4f shell in the core, it uses pslibrary's PAW files with an added f projector. That projector was set by agreement with VASP, so a repeat in VASP isn't wholly independent. "}, "run_times": ["melt and quench of 2 cells with the learned potential PET-MAD, 64 runs (162 atoms): 2,286 to 7,151 s each on 4 vCPUs (AMD EPYC, Intel Xeon).", "r²SCAN relaxation in our DFT code, 127 runs (162 atoms): 120 to 1,140 s each on 16 vCPUs (AMD EPYC, Intel Xeon).", "HSE06 single point in our DFT code, 4 runs (162 atoms): 818 to 1,476 s each on 16 vCPUs (Intel Xeon)."]}